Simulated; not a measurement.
{"formula": "Y2Cr3O12", "space_group": "Fddd", "property": "refractive index and optical absorption", "method": {"name": "r²SCAN by independent particles, moved to HSE06's gap, without excitons, local fields, phonons or spin–orbit coupling", "program": "dft", "known_error": "In our tests on 54 crystals with direct gaps over 1.2 eV, it missed the refractive index measured below the gap by 3% on average, while Abbe numbers were about a quarter too high, and absorption near the edge was often only half the measured."}, "notes": ["The chromate ion also absorbs light below this gap, by an excitation within the ion, so the gap is no edge of absorption. The onsets and the Abbe number are then too high, and the index too low.", "The onsets share the error of HSE06's gap. We have no test on chromates, and in our tests on 35 oxides of other early transition metals with wide gaps, HSE06 lay 1.0 eV above the measured edge of absorption on average.", "The remaining notes are on the crystal's structure and ground state.", "The gap in r²SCAN is typically 20 to 30% too narrow, by our tests."], "caution": "The crystal's structure or ground state is in some doubt; see the notes after the results.", "structure": {"origin_choice": 2, "cell": {"a": 6.214, "b": 10.085, "c": 30.185}, "sites": [["Y", "16g", 0.125, 0.125, 0.2949], ["Cr", "8a", 0.125, 0.125, 0.125], ["Cr", "16g", 0.125, 0.125, 0.4607], ["O", "32h", 0.0246, 0.2808, 0.3434], ["O", "32h", 0.0349, 0.2867, 0.6807], ["O", "32h", 0.0451, 0.2837, 0.0092]], "relaxed_in": "r²SCAN", "starting_structure": "a calculated one from the Materials Project"}, "values": {"refractive_index_at_long_wavelengths": 2.12, "electronic_permittivity": 4.47, "refractive_index_at_589_nm": 2.21, "refractive_index_at_589_nm_by_polarisation": {"along a": 2.29, "along b": 2.17, "along c": 2.17}, "birefringence_at_long_wavelengths": 0.106, "birefringence_at_589_nm": 0.115, "abbe_number": 15, "onset_of_direct_absorption_at_1_per_μm_eV": 3.45, "onset_above_band_gap_eV": 0.1, "onset_of_direct_absorption_at_10_per_μm_eV": 4.0, "direct_absorption_at_589_nm_per_μm": 0, "efficiency_of_an_ideal_solar_cell_0.5_μm_thick_by_direct_absorption_percent": 1.4}, "ground_state": {"method": "r²SCAN", "program": "dft", "energy_above_hull_meV_per_atom": 13, "magnetic_order": "none"}, "notes_on_the_results": {"notes": ["Every transition is moved up by 1.06 eV, which makes the least direct gap 3.35 eV, as in HSE06. That is also its band gap.", "The transition across r²SCAN's least direct gap, at Γ, is forbidden or nearly so: its Kane energy 2|p|²/m is under 0.01 eV. The first transition at that point whose mean Kane energy is 1 eV or more lies 1.23 eV higher.", "The polarisations' onsets lie close together: their spread, from where one reaches 1 per μm to where all do, is 0.06 eV.", "Up to 10 eV, the mean ε₂, smoothed, has peaks of 8.7 at 4.6 eV, 4.8 at 7.4 eV and 5.8 at 8.5 eV.", "The remaining notes are on the crystal's structure and ground state.", "The crystal lies 13 meV per atom above another structure of this formula, one built by analogy with a form of Y₂Mo₃O₁₂, in space group Pba2."]}, "run_times": {"this_property": ["HSE06 single point with band energies (34 atoms, 32 k-points, bands at 1 k-point): 70 s on 16 vCPUs (AMD EPYC).", "r²SCAN single point with independent-particle optics, 2 runs (34 atoms, 36 k-points): 61 s (1 k-point for the optics, 99 empty bands) and 18 min (152 empty bands) on 4 vCPUs (AMD EPYC).", "Together these used 93 vCPU-minutes."]}}